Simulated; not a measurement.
{"formula": "LuPt3", "space_group": "Pm-3m", "property": "relaxed structure and ground state", "method": {"name": "r²SCAN", "program": "ABINIT 10.8.3", "in_general": "The crystal is relaxed with density functional theory in ABINIT, a plane-wave PAW code, using r²SCAN, a meta-GGA functional, with spin. DFT starts from a learned potential's guess (PET-MAD or PET-OMat) where that lies near the starting structure, and from the starting structure too where the guess goes far. A few collinear magnetic orders are tried wherever a moment survives, and the relaxation keeps the starting symmetry unless such an order lowers it. All this is at 0 K, for perfectly ordered crystals, without zero-point energy, spin–orbit coupling, a Hubbard U or long-range dispersion forces. ABINIT's PAW files are the JTH set, which was made with PBE."}, "values": {"volume_Å3_per_atom": 16.83, "density_g_per_cm3": 18.75, "formation_energy_eV_per_atom": -1.083, "band_gap_eV": 0.0, "magnetic_order": "none"}, "structure": {"cell": {"a": 4.068}, "sites": [["Lu", "1a", 0, 0, 0], ["Pt", "3c", 0, 0.5, 0.5]], "relaxed_in": "r²SCAN", "starting_structure": "a measured one from the Crystallography Open Database", "before_relaxation": {"space_group": "Pm-3m", "cell": {"a": 4.027}, "sites": [["Lu", "1a", 0, 0, 0], ["Pt", "3c", 0, 0.5, 0.5]]}}, "measured": ["Measured at an unlisted temperature: a = 4.027 Å (Erdmann and Keller, Journal of Solid State Chemistry 7, 40, 1973; COD 1523563). The relaxed volume is 3.1% larger."], "notes_on_the_results": {"notes": ["Relaxed LuPt₃: space group Pm-3m, 4 atoms in the primitive cell, 16.83 Å³ per atom, 18.75 g/cm³", "Neighbours: Lu has 12 Pt at 2.88 Å [cuboctahedron]. Pt has 4 Lu at 2.88 Å and 8 Pt at 2.88 Å [cuboctahedron].", "Formation energy: −1.083 eV per atom, from hcp Lu (space group P6_3/mmc) and fcc Pt (space group Fm-3m).", "Magnetism: no moments. No lower state came from starting with parallel or opposed spins.", "Band gap (r²SCAN): none, so it is a metal. The density of states at the Fermi level, averaged over about 0.1 eV, is 0.75 per eV per atom."]}, "run_times": {"this_calculation": ["ABINIT, r²SCAN single point, 10 runs (light settings): from 54 s (4 atoms, 432 k-points) to 8.0 min (8 atoms, 6×6×6 k-mesh, spin-polarised) on 16 vCPUs (AMD EPYC), summing to 32 min.", "The learned potential PET-OMat, finite-difference Hessian to precondition DFT's relaxation, 2 runs (4 atoms): 9 to 10 s each on 4 vCPUs (AMD EPYC).", "ABINIT, r²SCAN relaxation, 2 runs (4 atoms, 2 steps): 1.9 min (500 k-points) and 3.6 min (13×13×13 k-mesh) on 16 vCPUs (AMD EPYC).", "ABINIT, r²SCAN single point with band energies (4 atoms, 686 k-points, bands at 78 k-points): 89 s on 16 vCPUs (AMD EPYC).", "Together these used 10 vCPU-hours."]}}